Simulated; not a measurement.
{"formula": "Li2Au4AlSn", "space_group": "R-3m", "property": "plasma frequency and Fermi velocity", "method": {"name": "r²SCAN", "program": "The DFT code and BoltzTraP2 26.3.1", "known_error": "In our tests on 28 metals, its plasma frequencies missed the measured ones by 13% in the median and were mostly too high, most of all in the magnets Fe and FeSn, at 1.7 and 2.6 times the measured."}, "notes": ["BoltzTraP2 interpolated the bands from 169 irreducible k-points. The sums over the Fermi surface are at 300 K, without spin–orbit coupling. The plasma frequency is Drude's, unscreened. All electrons are taken to have one mean free path λ, which isn't calculated. Correlations that make electrons heavier are left out."], "structure": {"cell": {"a": 4.51, "c": 22.724}, "sites": [["Li", "6c", 0, 0, 0.2484], ["Au", "6c", 0, 0, 0.1138], ["Au", "6c", 0, 0, 0.3666], ["Al", "3a", 0, 0, 0], ["Sn", "3b", 0, 0, 0.5]], "relaxed_in": "r²SCAN", "starting_structure": "a calculated one from the Alexandria database"}, "values": {"plasma_frequency_eV": 7.15, "rms_fermi_velocity_1e5_m_per_s": 11.3, "resistivity_times_mean_free_path_1e-16_ohm_m2": 11.2, "lowest_plasma_frequency_eV": 6.96, "highest_plasma_frequency_eV": 7.24, "resistivity_times_mean_free_path_along_best_axis_1e-16_ohm_m2": 10.9, "resistivity_times_mean_free_path_along_worst_axis_1e-16_ohm_m2": 11.9}, "ground_state": {"method": "r²SCAN", "program": "dft", "energy_above_hull_meV_per_atom": 1, "magnetic_order": "none"}, "notes_on_the_results": {"notes": ["The plasma frequency is 7.24 eV in the ab plane and 6.96 along c, with a root mean square of 7.15. On their own k-mesh, these sums have 0.25 states per eV and atom at the Fermi level.", "The resistivity times λ is 10.9 × 10⁻¹⁶ Ω m² in the ab plane and 11.9 along c, with a harmonic mean of 11.2."]}, "run_times": {"this_property": ["r²SCAN single point with band energies (8 atoms, 392 k-points, bands at 58 k-points): 18 s on 4 vCPUs (Intel Xeon).", "r²SCAN single point with band energies, 2 runs (8 atoms, 392 k-points): 8 s (bands at 169 k-points) and 13 s (bands at 320 k-points) on 16 vCPUs (Intel Xeon).", "BoltzTraP2, band interpolation and Boltzmann transport, 2 runs (8 atoms, 5 bands): 6 s (58 irreducible k-points) and 8 s (169 irreducible k-points) on 4 vCPUs (AMD EPYC).", "Together these used 7.7 vCPU-minutes."]}}